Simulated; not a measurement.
{"formula": "VCo2Ga3", "space_group": "P4/mmm", "property": "altermagnetism and spin splitting", "method": {"name": "r²SCAN", "program": "dft", "known_error": "Its classing of a given order agreed with a second analysis for all 137 antiferromagnets in our tests, so it is as sure as the calculated order and structure."}, "notes": ["In the calculated order, spins are opposed in all of the Co–Co pairs at 2.73 Å and in all of the V–V pairs at 2.73 Å. The real crystal's pattern can be another.", "The remaining notes are on the crystal's structure and ground state.", "r²SCAN puts the magnetic metals Cr, Fe and Co too low in energy beside many of their compounds, so one that has been made can seem unstable, most of all where that element is among its competing phases.", "r²SCAN can give a metal moments that are too large, or that the real one lacks, and can choose the wrong order."], "values": {"is_altermagnet": false, "largest_spin_moment_within_a_sphere_μB": 1.71}, "structure": {"cell": {"a": 2.731, "c": 10.148}, "sites": [["V", "1a", 0, 0, 0], ["Co", "2g", 0, 0, 0.3492], ["Ga", "1d", 0.5, 0.5, 0.5], ["Ga", "2h", 0.5, 0.5, 0.1945]], "relaxed_in": "r²SCAN", "starting_structure": "a calculated one from the Alexandria database"}, "ground_state": {"method": "r²SCAN", "program": "dft", "energy_above_hull_meV_per_atom": 76, "magnetic_order": "antiferromagnetic"}, "notes_on_the_results": {"notes": ["It isn't an altermagnet, since a translation takes one spin's atoms to the other's, which makes the two spins' bands the same at every k-point. None of the orders that were searched is one."]}}